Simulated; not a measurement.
{"property": "migration barrier of a dopant or an impurity", "host": "Si", "host_structure": "diamond-cubic", "guest": "Zr", "defect": "interstitial Zr", "charge": 1, "unpaired_electrons": 3, "choice_of_charge": "A rough first look in r²SCAN tried the charges +2, +1 and 0. This one was taken as the lowest of those over part of the gap. It needn't be the stable one at a given Fermi level.", "definition": "The highest point of the lowest path that was found on which the guest can travel without end in at least one direction, counted from the defect's lowest form (a form is a relaxed local minimum), at a fixed charge and spin. As for diffusion in equilibrium, the path needn't pass through that form, though a guest that starts there has to get out of it first. The guest may take a host atom's site while that atom stays beside it (within 3.3 Å for the lowest form, unless the path has a lower one, and about 4.7 Å on the way, or 0.3 Å more in the larger cell). It leaves out the energy to form the defect, and any trapping at others.", "method": "Plane-wave PAW DFT in our DFT code, on the host's r²SCAN lattice, with the supercell fixed and all atoms free. Forms were relaxed from many starts and joined by climbing-image elastic bands, in r²SCAN at 420 eV, in 64 sites with 2×2×2 k-points. The search then went on from its low forms and hops in 216 sites with one mean-value k-point. In all it took 66 relaxations and 28 bands in r²SCAN. r²SCAN's barrier is from single points on the deciding structures, at 520 eV with 2×2×2 k-points. HSE06's adds to each of those the change from r²SCAN to HSE06 in the 64-site cell, where both relaxed the forms and the bands. HSE06 had no search of its own. The number of unpaired electrons was held, and a path on which it changes could be lower. A charged cell has a uniform background, and no correction, which would nearly cancel in a barrier. There is no zero-point, thermal, spin–orbit or added dispersion term.", "known_errors": "Against measured barriers of interstitials, r²SCAN missed 13 in covalent semiconductors, mostly silicon, by 0.11 eV on average (at worst 0.75 too low); 5 of H, Li and He in TiO₂, SnO₂ and In₂O₃ by 0.42 eV on average (at worst 1.15 too low); and 10 loosely measured ones, most in nitrides, by 0.43 eV on average (at worst 1.15 too low). HSE06 did about as well. None was of a halogen or in HfO₂, ZrO₂ or Al₂O₃, and a measured barrier can include trapping or be along a harder direction. The search can miss a lower form or path. A second one, with other random starts and twice the effort, moved 3 of 97 barriers by over 0.1 eV. VASP, on the same structures, came within 0.02 eV of 18 r²SCAN barriers of closed-shell defects in hosts with a gap, on average, and 0.11 at worst.", "doubts": ["Some of these results are doubtful; see the notes after them."], "migration_barrier_eV": {"r2SCAN": 2.52, "HSE06": 2.64}, "r2SCAN_barrier_is_for_travel": "in all three dimensions", "directions": {"about": "These are r²SCAN's as relaxed, and those by extent count from form A. Directions and planes are in the conventional cell, and stand for their equivalents, which together may span more dimensions than one path does. All but the lowest had a lighter search, and so are upper bounds.", "r2SCAN_barriers_by_extent_of_travel_eV": {"in all three dimensions": 2.48}}, "path": {"about": "Structures and energies here are r²SCAN's as relaxed, before the final single points, and energies count from form A. A letter stands for all of a form's copies by symmetry, and a hop may be taken either way. Up to five of the lowest forms are listed, with those on the path. Other atoms than those named may lie well off their sites.", "forms": {"A": {"r2SCAN_energy_eV": 0.0, "is": "Zr between the sites. Nearest to the guest are 4 Si at 2.52 to 2.53 Å and 6 Si at 2.81 Å."}, "B": {"r2SCAN_energy_eV": 2.68, "is": "Zr between the sites, with a displaced Si atom 2.6 Å from it. Nearest to the guest are 2 Si at 2.62 to 2.63 Å, 3 Si at 2.87 to 2.89 Å and 3 Si at 3.10 to 3.13 Å."}}, "hops": [{"hop": 1, "between": ["A", "A"], "largest_moves": "Zr by 2.4 Å", "r2SCAN_energies_along_it_eV": [0.0, 0.93, 2.48, 1.79, 0.33, 0.0], "is_the_highest": true, "its_moments_or_occupations_change_on_the_way": true}], "a_sequence_of_hops_that_repeats": [1], "at_the_highest_saddle": "Nearest to the guest are 6 Si at 2.52 to 2.54 Å."}, "other_spins_with_energies_over_this_lowest_form": [{"unpaired_electrons": 1, "lowest_form_eV": {"r2SCAN": 0.13, "HSE06": 0.15}, "top_of_its_path_eV": {"r2SCAN": 2.15, "HSE06": 2.2}}], "r2SCAN_as_relaxed_by_sites_in_the_supercell_eV": {"64": 2.52, "216": 2.48, "64, for the larger cell's form and saddle": 2.52}, "structures": {"about": "The cells are the host's r²SCAN ones. The atoms are those within 4.5 Å of the guest, in Å from it, as r²SCAN relaxed them. The saddle needn't lie beside the lowest form.", "space_group": "Fd-3m (227)", "conventional_cell_ang": [[5.444, 0.0, 0.0], [0.0, 5.444, 0.0], [0.0, 0.0, 5.444]], "supercell_ang": [[0.0, -16.332, 0.0], [-16.332, 0.0, 0.0], [0.0, 0.0, -16.332]], "lowest_form": ["Zr 0.00 0.00 0.00", "Si -1.46 1.46 -1.46", "Si 1.46 1.46 1.46", "Si 1.46 -1.46 -1.46", "Si -1.46 -1.46 1.46", "Si 2.81 0.00 0.00", "Si 0.00 0.00 2.81", "Si 0.00 -2.81 0.00", "Si -2.81 0.00 0.00", "Si 0.00 0.00 -2.81", "Si 0.00 2.81 0.00"], "highest_saddle": ["Zr 0.00 0.00 0.00", "Si 2.26 -0.79 0.78", "Si -2.26 0.79 -0.79", "Si 0.78 0.78 2.29", "Si -0.78 -0.78 -2.29", "Si 0.78 -2.29 -0.78", "Si -0.78 2.29 0.78", "Si -2.00 -1.99 1.99", "Si 2.00 2.00 -2.00", "Si -3.44 -0.66 0.66", "Si 3.44 0.66 -0.66", "Si -0.66 -3.44 0.67", "Si -0.66 -0.67 3.44", "Si 0.66 3.44 -0.67", "Si 0.66 0.67 -3.44"]}, "notes_on_the_results": {"doubts": ["If the spin changes on the way, to 1 unpaired electrons, the barrier in r²SCAN could be as low as 2.15 eV. The crossing between the spins wasn't calculated.", "If the spin changes on the way, to 1 unpaired electrons, the barrier in HSE06 could be as low as 2.20 eV. The crossing between the spins wasn't calculated."]}, "warnings_in_any_run_including_those_set_aside": {"cutoff_below_recommended": "The cutoff of 420 eV is below the recommended 500 eV.", "lost_moment": "At the first end point and the last end point: An atom or the cell lost its initial magnetic moment.", "changed_orbitals": "An atom's p, d or f electrons moved to other orbitals or atoms between two SCF runs.", "changed_spin": "The magnetic moment of an atom or the cell changed by 0.1 Bohr magnetons between two SCF runs.", "neb_electronic_states": "The barrier may be based on energies from two different electronic states.", "neb_end_point": "The last end point has a residual force of 0.0894 eV/Å, so the barrier from this end point is underestimated."}, "run_times": ["a first look at one charge, with several r²SCAN relaxations side by side, in our DFT code (65 atoms): 1,162 s on 16 vCPUs (AMD EPYC).", "a stretch of the search, which is many r²SCAN relaxations and elastic bands, in our DFT code, 5 runs (65 to 217 atoms): 608 to 7,208 s each on 16 vCPUs (AMD EPYC).", "r²SCAN single point, in our DFT code, 6 runs (65 atoms): 26 to 145 s each on 16 vCPUs (AMD EPYC).", "r²SCAN single point, at the higher cutoff and on the finer mesh, in our DFT code, 4 runs (217 atoms): 333 to 546 s each on 16 vCPUs (AMD EPYC).", "relaxations in r²SCAN and then in HSE06, in our DFT code, 2 runs (65 atoms): 223 to 607 s each on 16 vCPUs (AMD EPYC).", "elastic bands in r²SCAN and then in HSE06, with their ends' relaxations, in our DFT code, 2 runs (65 atoms): 1,147 to 1,447 s each on 16 vCPUs (AMD EPYC).", "HSE06 single point, in our DFT code, 2 runs (65 atoms): 200 to 207 s each on 16 vCPUs (AMD EPYC).", "elastic bands in r²SCAN and then in HSE06, with their ends' relaxations, in our DFT code (65 atoms): 1,424 s on 32 vCPUs (AMD EPYC)."]}